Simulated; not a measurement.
{"formula": "KCeIn2Br6", "space_group": "R3", "property": "electric field gradients and quadrupole couplings", "method": {"name": "r²SCAN+U (U = 1 eV on Ce)", "program": "dft", "known_error": "In our tests on 74 crystals, none a known magnet or with a U, 83 quadrupole couplings lay typically 10% from the measured ones, but small ones can be far off, and in four salts with nearly degenerate d orbitals Fe's Mössbauer splittings were mostly 1.6 to 3 times too large."}, "notes": ["The gradients are for atoms at rest. Vzz is the tensor's principal value of largest size. A coupling is the size of eQVzz/h, for the isotope's tabulated quadrupole moment Q (Stone, IAEA, INDC(NDS)-0833, 2021). A site's number counts its element's sites in the structure's order.", "Spin–orbit coupling is left out, which can move the gradients at and beside Ce and In. In our tests it moved some heavy elements' by next to nothing, and Bi's in Bi₂Se₃ by over half.", "The gradients are those of the magnetic state, whose order, uneven filling of the orbitals or slight distortion can give a site a gradient or an asymmetry that the structure's symmetry forbids. Where it makes a site's atoms differ, the largest is given. An NQR line leaves out the hyperfine field of that order, which would split it.", "The remaining notes are on the crystal's structure and ground state.", "In our tests on UO₂, CeO₂ and CeF₃, the gap in r²SCAN+U was about 1 to 3 eV too narrow (against the measured gaps in Chen and Kaltsoyannis, J. Phys. Chem. C 126, 11426, 2022; Lukens et al., Chemical Science, 2023; and Itoh et al., Journal of Luminescence, 2009).", "r²SCAN+U can choose the wrong magnetic order, or give one to a crystal that really has none."], "caution": "The crystal's structure or ground state is in some doubt; see the notes after the results.", "values": {"sites": {"K": {"Vzz_1e21_V_per_m2": 0.73, "asymmetry": 0.0, "isotope": "39K", "quadrupole_coupling_size_MHz": 1.06, "highest_NQR_line_MHz": 0.53}, "Ce": {"Vzz_1e21_V_per_m2": null}, "In1": {"Vzz_1e21_V_per_m2": -1.71, "asymmetry": 0.0, "isotope": "115In", "quadrupole_coupling_size_MHz": 31.9, "highest_NQR_line_MHz": 5.32}, "In2": {"Vzz_1e21_V_per_m2": 0.79, "asymmetry": 0.0, "isotope": "115In", "quadrupole_coupling_size_MHz": 14.7, "highest_NQR_line_MHz": 2.44}, "Br1": {"Vzz_1e21_V_per_m2": -5.41, "asymmetry": 0.69, "Vzz_axis": "at 87° to its shortest bond (to Ce)", "isotope": "79Br", "quadrupole_coupling_size_MHz": 40.4, "highest_NQR_line_MHz": 21.7}, "Br2": {"Vzz_1e21_V_per_m2": -6.08, "asymmetry": 0.42, "Vzz_axis": "at 86° to its shortest bond (to Ce)", "isotope": "79Br", "quadrupole_coupling_size_MHz": 45.4, "highest_NQR_line_MHz": 23.3}}}, "structure": {"cell": {"a": 8.241, "c": 20.259}, "sites": [["K", "3a", 0, 0, 0], ["Ce", "3a", 0, 0, 0.4897], ["In", "3a", 0, 0, 0.2809], ["In", "3a", 0, 0, 0.789], ["Br", "9b", 0.0011, 0.3975, 0.2283], ["Br", "9b", 0.0671, 0.6786, 0.0622]], "relaxed_in": "r²SCAN+U (U = 1 eV on Ce)", "starting_structure": "a calculated one from the Alexandria database"}, "ground_state": {"method": "r²SCAN+U", "program": "dft", "energy_above_hull_meV_per_atom": 43, "magnetic_order": "ferromagnetic", "kind_of_order_is_decided_in_this_method": false}, "notes_on_the_results": {"notes": ["In 10²¹ V/m², Vzz comes out as +0.68 (asymmetry 0.00) at Ce. That isn't given as a value, since the f shell may be partly filled, and this calculation can't be relied on for which of its orbitals are filled.", "By Löwdin's projections, Br1's p orbital along the axis of Vzz holds 1.87 electrons, and the two across it 1.79 each on average; Br2's p orbital along the axis of Vzz holds 1.87 electrons, and the two across it 1.79 each on average. These counts move charge from anions to cations, so they compare only between sites with like neighbours, and to about 0.03 electron. In our tests an imbalance of under 0.2 electron followed the gradient poorly.", "The remaining notes are on the crystal's structure and ground state.", "The magnetic order is undecided, since the lowest states are too close to rank with confidence. The spins lie 8.2 Å or more apart and hardly couple, so they would be paramagnetic at all but the lowest temperatures.", "The electrons with a U may settle in several states, and this is the lowest that a search found in this cell."]}, "run_times": {"this_property": ["r²SCAN+U single point with electric field gradients (10 atoms, 128 k-points, spin-polarised): 42 s on 16 vCPUs (Intel Xeon).", "r²SCAN+U single point (10 atoms, 128 k-points, spin-polarised): 36 s on 16 vCPUs (Intel Xeon).", "Together these used 21 vCPU-minutes."]}}